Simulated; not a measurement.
{"material": "amorphous Tb₀.₆P₀.₄O₁.₉ on Ge₇Sn", "family": "amorphous insulators on silicon, germanium and other cubic channels", "design": {"channel": "Ge7Sn", "host": "Tb", "guest": "P", "share": 0.4, "nitrogen": 0}, "what": "one periodic stack of amorphous Tb₀.₆P₀.₄O₁.₉ and Ge₇Sn(001), with two interfaces", "formula": "Sn12Tb28Ge76O103P18", "method": "A stack is periodic, with two abrupt interfaces on Ge₇Sn(001), and has no native oxide, interlayer, hydrogen or fixed charge. The insulator has just enough extra anions to take the electrons of the faces' cut bonds. The channel is an unstrained, ordered cell of eight atoms, and not a random alloy. The insulator was melted and quenched between the faces by the learned potential PET-MAD, with every mass set to 25 u, under restraints that keep the channel whole, its back bonds free of anions, the anions apart and the film unpolarised. Then r²SCAN relaxed it for up to about eight steps at one k-point, with the channel's inner planes held, and lined up the two sides by the potentials at their atoms. The insulator's edges are medians over 6 cells of the glass alone, which PET-MAD quenched and r²SCAN relaxed. They are from PBE0 with 1/ε∞ of exact exchange, in one snapshot of PET-MAD's zero-point and 300 K vibrations. The channel's edges are HSE06's at r²SCAN's lattice, with the valence edge raised as spin–orbit coupling raises r²SCAN's. The code is our DFT code, but for the channel's lattice and spin–orbit shift and the glass's ε∞, which are VASP's.", "check_against_measurements": {"summary": "This method failed its check, against internal photoemission from one group on 12 channels and photoemission from seven groups on silicon. Between channels, a change in the insulator's conduction edge over the channel's valence edge was 0.68 eV off (root mean square), where 0.5 was allowed and predicting no change gives 0.70. A change of insulator was 0.69 eV off for electrons, against 0.64, and 0.87 for holes, against 0.92. Without silica, both were about twice as far off as predicting no change. Against internal photoemission, the conduction edges of insulators other than silica lay 0.5 eV too low on silicon, on average, and 0.5 eV too high on germanium. Barriers for holes were 0.7 eV too high on average, and Al₂O₃'s and HfO₂'s on silicon 0.9 to 2.3 eV too high. Nine of the alloy channels weren't compared, SiGe among them. The channel's gap, which the barrier for electrons subtracts, is unchecked, as are the density, the permittivity and the bonds.", "properties": {}}, "known_limit": "Where our DFT code holds a lanthanide's 4f shell in the core, it uses pslibrary's PAW files with an added f projector. That projector was set by agreement with VASP, so a repeat in VASP isn't wholly independent.", "caveats": ["The potential feels no long-range field, and it sets where the ions near the interface end up, and so the interface's dipole. Melting eight pairs again in r²SCAN moved their mean barriers by up to 0.7 eV, and the standard errors leave that out.", "A stack has a gap if r²SCAN gives it over 0.3 eV at its one k-point. The others are averaged in, and the mean is unsound if they are the majority.", "The learned potential treated Tb as Y. DFT has Tb with its 4f shell in the core, so the edges leave out any 4f levels.", "By our own rule, a cell is partly crystallised if its cations' strongest Bragg peak is over half a perfect crystal's. Glassy ones have 0.15 to 0.4 of it, and some lie between.", "The hybrid's gaps of these glasses can miss those of real films by about 2 eV either way. Silica's is 9.9 eV against a measured 8.9 (Afanas'ev and Stesmans, 2000)."], "caution": "Some of these results are doubtful; see the notes after them.", "this_stack": {"electron_barrier_ev": 4.041, "hole_barrier_ev": 3.221, "r2scan_gap_at_one_k_point_ev": 0.338}, "mean_of_all_stacks": {"electron_barrier_ev": 3.927, "hole_barrier_ev": 3.334, "percent_with_a_gap": 70.0}, "partly_crystallised": false, "strongest_bragg_peak_of_the_cations": 0.231, "mean_atom_of_the_channel_faces": {"bonds_to_insulator_anions": 2.125, "bonds_to_insulator_cations": 0.0, "bonds_along_the_face": 0.0, "share_with_under_four_bonds": 0.062}, "largest_force_left_ev_angstrom": 0.33, "quench_ps": 13.8, "structure_from_learned_potential": {"lattice_angstrom": [[11.592, 0.0, 0.0], [0.0, 11.592, 0.0], [0.0, 0.0, 32.177]], "sites_fractional": [["Ge", 0.0151, 0.0126, 0.4689], ["Ge", 0.246, 0.1808, 0.4771], ["Ge", 0.0322, 0.5159, 0.4457], ["Ge", 0.2343, 0.7264, 0.4524], ["Ge", 0.5213, 0.0306, 0.4367], ["Ge", 0.7439, 0.2263, 0.448], ["Ge", 0.5586, 0.5326, 0.4815], ["Ge", 0.718, 0.7824, 0.4572], ["Ge", 0.1461, 0.364, 0.4055], ["Sn", 0.3522, 0.1547, 0.4051], ["Ge", 0.1247, 0.8869, 0.4126], ["Sn", 0.3962, 0.6034, 0.4126], ["Ge", 0.6276, 0.3908, 0.4144], ["Sn", 0.8995, 0.1094, 0.4053], ["Ge", 0.6185, 0.8755, 0.3985], ["Sn", 0.8705, 0.6446, 0.411], ["Ge", 0.0088, 0.2592, 0.3599], ["Ge", 0.2441, 0.9974, 0.3619], ["Ge", 0.0066, 0.7642, 0.3627], ["Ge", 0.2523, 0.4986, 0.3605], ["Ge", 0.5096, 0.2704, 0.3627], ["Ge", 0.7515, 0.9984, 0.359], ["Ge", 0.4958, 0.7452, 0.3598], ["Ge", 0.7473, 0.5033, 0.3636], ["Ge", 0.125, 0.125, 0.3167], ["Ge", 0.375, 0.375, 0.3167], ["Ge", 0.125, 0.625, 0.3167], ["Ge", 0.375, 0.875, 0.3167], ["Ge", 0.625, 0.125, 0.3167], ["Ge", 0.875, 0.375, 0.3167], ["Ge", 0.625, 0.625, 0.3167], ["Ge", 0.875, 0.875, 0.3167], ["Ge", 0.0041, 0.9959, 0.2732], ["Ge", 0.2459, 0.2541, 0.2732], ["Ge", 0.0041, 0.4959, 0.2732], ["Ge", 0.2459, 0.7541, 0.2732], ["Ge", 0.5041, 0.9959, 0.2732], ["Ge", 0.7459, 0.2541, 0.2732], ["Ge", 0.5041, 0.4959, 0.2732], ["Ge", 0.7459, 0.7541, 0.2732], ["Ge", 0.125, 0.375, 0.2267], ["Sn", 0.375, 0.125, 0.2267], ["Ge", 0.125, 0.875, 0.2267], ["Sn", 0.375, 0.625, 0.2267], ["Ge", 0.625, 0.375, 0.2267], ["Sn", 0.875, 0.125, 0.2267], ["Ge", 0.625, 0.875, 0.2267], ["Sn", 0.875, 0.625, 0.2267], ["Ge", 0.0041, 0.2541, 0.1801], ["Ge", 0.2459, 0.9959, 0.1801], ["Ge", 0.0041, 0.7541, 0.1801], ["Ge", 0.2459, 0.4959, 0.1801], ["Ge", 0.5041, 0.2541, 0.1801], ["Ge", 0.7459, 0.9959, 0.1801], ["Ge", 0.5041, 0.7541, 0.1801], ["Ge", 0.7459, 0.4959, 0.1801], ["Ge", 0.125, 0.125, 0.1366], ["Ge", 0.375, 0.375, 0.1366], ["Ge", 0.125, 0.625, 0.1366], ["Ge", 0.375, 0.875, 0.1366], ["Ge", 0.625, 0.125, 0.1366], ["Ge", 0.875, 0.375, 0.1366], ["Ge", 0.625, 0.625, 0.1366], ["Ge", 0.875, 0.875, 0.1366], ["Ge", 0.9954, 0.0044, 0.0923], ["Ge", 0.2503, 0.2483, 0.0952], ["Ge", 0.0117, 0.4899, 0.0909], ["Ge", 0.2502, 0.7512, 0.0917], ["Ge", 0.5108, 0.9889, 0.0917], ["Ge", 0.7472, 0.2555, 0.0911], ["Ge", 0.5009, 0.4997, 0.0923], ["Ge", 0.7522, 0.7541, 0.0905], ["Ge", 0.1278, 0.3534, 0.0468], ["Sn", 0.3828, 0.126, 0.0482], ["Ge", 0.1287, 0.8831, 0.0509], ["Sn", 0.3799, 0.6269, 0.0416], ["Ge", 0.6317, 0.3871, 0.0461], ["Sn", 0.8512, 0.1121, 0.0401], ["Ge", 0.6404, 0.8846, 0.0421], ["Sn", 0.8953, 0.6301, 0.0435], ["Ge", 0.0105, 0.2286, 0.9961], ["Ge", 0.2187, 0.0292, 0.0056], ["Ge", 0.0121, 0.7881, 0.9978], ["Ge", 0.285, 0.4424, 0.0049], ["Ge", 0.5065, 0.2641, 0.0026], ["Ge", 0.7854, 0.9567, 0.9773], ["Ge", 0.5313, 0.744, 0.9961], ["Ge", 0.7349, 0.5317, 0.0], ["O", 0.4538, 0.4334, 0.8453], ["Tb", 0.7331, 0.6711, 0.9092], ["O", 0.6235, 0.6822, 0.4894], ["Tb", 0.1353, 0.4522, 0.7414], ["O", 0.5201, 0.4702, 0.6144], ["O", 0.481, 0.9856, 0.4899], ["O", 0.318, 0.1652, 0.9186], ["O", 0.7636, 0.5001, 0.7477], ["Tb", 0.5108, 0.5439, 0.7464], ["O", 0.3449, 0.14, 0.6745], ["O", 0.8959, 0.7351, 0.7988], ["Tb", 0.3497, 0.353, 0.9048], ["Tb", 0.7927, 0.0437, 0.5427], ["O", 0.7982, 0.5058, 0.9519], ["O", 0.9449, 0.4648, 0.4873], ["O", 0.5195, 0.2798, 0.8962], ["O", 0.1239, 0.1676, 0.845], ["O", 0.1133, 0.1161, 0.9791], ["O", 0.1675, 0.0209, 0.8981], ["O", 0.9292, 0.1488, 0.5629], ["P", 0.2631, 0.0465, 0.6564], ["Tb", 0.7051, 0.3142, 0.7286], ["Tb", 0.7855, 0.9617, 0.6827], ["Tb", 0.8635, 0.3957, 0.9034], ["O", 0.7231, 0.8901, 0.4953], ["O", 0.1964, 0.5027, 0.6755], ["O", 0.7251, 0.1962, 0.7901], ["O", 0.3228, 0.9433, 0.6371], ["Tb", 0.9595, 0.2985, 0.527], ["P", 0.0176, 0.8259, 0.9028], ["O", 0.7564, 0.988, 0.809], ["O", 0.1348, 0.2791, 0.5542], ["P", 0.436, 0.0723, 0.5261], ["O", 0.1216, 0.6267, 0.4677], ["O", 0.82, 0.289, 0.644], ["O", 0.5813, 0.8217, 0.6651], ["Tb", 0.9914, 0.6221, 0.8473], ["Tb", 0.7584, 0.9606, 0.8825], ["O", 0.5689, 0.1727, 0.9616], ["O", 0.1831, 0.1164, 0.6264], ["O", 0.5863, 0.5586, 0.8885], ["Tb", 0.0009, 0.1189, 0.9018], ["O", 0.9647, 0.9312, 0.881], ["O", 0.8537, 0.1317, 0.8517], ["O", 0.9031, 0.9034, 0.5661], ["O", 0.2143, 0.7209, 0.6816], ["O", 0.9161, 0.1095, 0.776], ["O", 0.0013, 0.3355, 0.8582], ["Tb", 0.3201, 0.63, 0.5486], ["Tb", 0.2367, 0.305, 0.6453], ["O", 0.0952, 0.306, 0.7871], ["Tb", 0.9368, 0.4578, 0.6334], ["O", 0.1926, 0.6575, 0.9538], ["O", 0.451, 0.7382, 0.5783], ["Tb", 0.3705, 0.2676, 0.7377], ["O", 0.5148, 0.8339, 0.8077], ["O", 0.3049, 0.8669, 0.8006], ["O", 0.3944, 0.1735, 0.7991], ["O", 0.2083, 0.4385, 0.9536], ["P", 0.8597, 0.5308, 0.7175], ["O", 0.4471, 0.5121, 0.5189], ["O", 0.2801, 0.5518, 0.8956], ["P", 0.108, 0.2964, 0.8344], ["Tb", 0.5303, 0.357, 0.5598], ["O", 0.8207, 0.5647, 0.6747], ["O", 0.4948, 0.1889, 0.5238], ["O", 0.6381, 0.1158, 0.4526], ["O", 0.6315, 0.9275, 0.7304], ["O", 0.6956, 0.888, 0.5787], ["O", 0.3771, 0.6775, 0.7767], ["O", 0.6642, 0.3969, 0.8416], ["O", 0.7196, 0.861, 0.9416], ["O", 0.9444, 0.427, 0.7139], ["Tb", 0.231, 0.863, 0.7348], ["O", 0.1995, 0.4821, 0.5414], ["P", 0.1775, 0.5504, 0.9273], ["O", 0.3649, 0.9656, 0.8871], ["O", 0.5467, 0.3346, 0.7599], ["O", 0.4079, 0.371, 0.6723], ["O", 0.1206, 0.555, 0.8013], ["O", 0.1815, 0.0279, 0.7687], ["P", 0.719, 0.204, 0.6364], ["O", 0.9471, 0.6275, 0.7349], ["O", 0.3334, 0.3392, 0.5761], ["O", 0.1803, 0.0016, 0.6908], ["P", 0.2353, 0.357, 0.5439], ["O", 0.2791, 0.3199, 0.4989], ["O", 0.3038, 0.0853, 0.5175], ["O", 0.8339, 0.8352, 0.6361], ["O", 0.8908, 0.8803, 0.0066], ["O", 0.4643, 0.0001, 0.5635], ["O", 0.7151, 0.7941, 0.8585], ["O", 0.5813, 0.5785, 0.8097], ["O", 0.4576, 0.7689, 0.9501], ["P", 0.817, 0.1073, 0.8062], ["O", 0.9247, 0.7333, 0.9053], ["O", 0.7992, 0.2168, 0.4991], ["O", 0.2988, 0.7578, 0.5003], ["P", 0.815, 0.828, 0.5894], ["Tb", 0.9832, 0.1475, 0.6266], ["P", 0.1773, 0.6197, 0.6526], ["Tb", 0.698, 0.8049, 0.7924], ["O", 0.2201, 0.3587, 0.85], ["O", 0.6029, 0.442, 0.6883], ["O", 0.0953, 0.1563, 0.4769], ["O", 0.6233, 0.1026, 0.8878], ["O", 0.1886, 0.2797, 0.7134], ["O", 0.7717, 0.0863, 0.6217], ["O", 0.8382, 0.5491, 0.8681], ["O", 0.3714, 0.7156, 0.8506], ["Tb", 0.0669, 0.1333, 0.7349], ["Tb", 0.5568, 0.2471, 0.8231], ["O", 0.0594, 0.8548, 0.9479], ["O", 0.8501, 0.0482, 0.9392], ["O", 0.8864, 0.4337, 0.5689], ["O", 0.2932, 0.9711, 0.9589], ["O", 0.0544, 0.3175, 0.6359], ["Tb", 0.3999, 0.7665, 0.6431], ["Tb", 0.3126, 0.7745, 0.9122], ["O", 0.937, 0.0724, 0.6874], ["O", 0.058, 0.8027, 0.7513], ["O", 0.8447, 0.8245, 0.7325], ["O", 0.4235, 0.8458, 0.7148], ["O", 0.6387, 0.6406, 0.9784], ["O", 0.0545, 0.6172, 0.6363], ["P", 0.9384, 0.7558, 0.7543], ["P", 0.5566, 0.8305, 0.7117], ["Tb", 0.295, 0.5385, 0.8216], ["O", 0.1193, 0.7747, 0.8778], ["O", 0.9831, 0.2759, 0.9448], ["P", 0.2879, 0.038, 0.9163], ["O", 0.6672, 0.1784, 0.6801], ["P", 0.4963, 0.4668, 0.6608], ["O", 0.6607, 0.4575, 0.5158], ["P", 0.3997, 0.7759, 0.8089], ["Tb", 0.8175, 0.5566, 0.5297], ["Tb", 0.5538, 0.8392, 0.5386], ["O", 0.452, 0.5853, 0.6768], ["P", 0.5785, 0.4962, 0.8474], ["O", 0.6356, 0.2472, 0.6032], ["P", 0.6149, 0.2067, 0.9172], ["O", 0.2646, 0.6332, 0.6159], ["O", 0.4007, 0.358, 0.9763], ["O", 0.3279, 0.4478, 0.7603], ["Tb", 0.2707, 0.0493, 0.8241], ["O", 0.7255, 0.2731, 0.9213], ["O", 0.811, 0.704, 0.5719], ["O", 0.5948, 0.7197, 0.7358], ["O", 0.0631, 0.53, 0.9065]]}, "structure_after_r2scan": {"lattice_angstrom": [[11.592, 0.0, 0.0], [0.0, 11.592, 0.0], [0.0, 0.0, 32.177]], "sites_fractional": [["Ge", 0.0109, 0.9981, 0.4723], ["Ge", 0.2479, 0.1545, 0.4827], ["Ge", 0.0384, 0.5096, 0.4482], ["Ge", 0.2333, 0.7271, 0.4532], ["Ge", 0.5277, 0.0249, 0.4403], ["Ge", 0.7497, 0.2197, 0.4528], ["Ge", 0.574, 0.5249, 0.4831], ["Ge", 0.725, 0.7763, 0.4595], ["Ge", 0.1507, 0.3595, 0.4064], ["Sn", 0.3545, 0.1451, 0.4089], ["Ge", 0.1204, 0.8876, 0.4108], ["Sn", 0.3916, 0.6078, 0.4103], ["Ge", 0.6323, 0.3883, 0.4149], ["Sn", 0.9047, 0.1061, 0.4058], ["Ge", 0.6243, 0.8719, 0.4005], ["Sn", 0.8759, 0.6372, 0.4124], ["Ge", 0.0097, 0.26, 0.3605], ["Ge", 0.2451, 0.9953, 0.3617], ["Ge", 0.0061, 0.7605, 0.3625], ["Ge", 0.2499, 0.4966, 0.3601], ["Ge", 0.5058, 0.2671, 0.3644], ["Ge", 0.7526, 0.9986, 0.3598], ["Ge", 0.4985, 0.7476, 0.3595], ["Ge", 0.7495, 0.5034, 0.3634], ["Ge", 0.125, 0.125, 0.3167], ["Ge", 0.375, 0.375, 0.3167], ["Ge", 0.125, 0.625, 0.3167], ["Ge", 0.375, 0.875, 0.3167], ["Ge", 0.625, 0.125, 0.3167], ["Ge", 0.875, 0.375, 0.3167], ["Ge", 0.625, 0.625, 0.3167], ["Ge", 0.875, 0.875, 0.3167], ["Ge", 0.0041, 0.9959, 0.2732], ["Ge", 0.2459, 0.2541, 0.2732], ["Ge", 0.0041, 0.4959, 0.2732], ["Ge", 0.2459, 0.7541, 0.2732], ["Ge", 0.5041, 0.9959, 0.2732], ["Ge", 0.7459, 0.2541, 0.2732], ["Ge", 0.5041, 0.4959, 0.2732], ["Ge", 0.7459, 0.7541, 0.2732], ["Ge", 0.125, 0.375, 0.2267], ["Sn", 0.375, 0.125, 0.2267], ["Ge", 0.125, 0.875, 0.2267], ["Sn", 0.375, 0.625, 0.2267], ["Ge", 0.625, 0.375, 0.2267], ["Sn", 0.875, 0.125, 0.2267], ["Ge", 0.625, 0.875, 0.2267], ["Sn", 0.875, 0.625, 0.2267], ["Ge", 0.0041, 0.2541, 0.1801], ["Ge", 0.2459, 0.9959, 0.1801], ["Ge", 0.0041, 0.7541, 0.1801], ["Ge", 0.2459, 0.4959, 0.1801], ["Ge", 0.5041, 0.2541, 0.1801], ["Ge", 0.7459, 0.9959, 0.1801], ["Ge", 0.5041, 0.7541, 0.1801], ["Ge", 0.7459, 0.4959, 0.1801], ["Ge", 0.125, 0.125, 0.1366], ["Ge", 0.375, 0.375, 0.1366], ["Ge", 0.125, 0.625, 0.1366], ["Ge", 0.375, 0.875, 0.1366], ["Ge", 0.625, 0.125, 0.1366], ["Ge", 0.875, 0.375, 0.1366], ["Ge", 0.625, 0.625, 0.1366], ["Ge", 0.875, 0.875, 0.1366], ["Ge", 0.9943, 0.0052, 0.0917], ["Ge", 0.2468, 0.2492, 0.0955], ["Ge", 0.0104, 0.4905, 0.091], ["Ge", 0.2505, 0.7507, 0.0921], ["Ge", 0.5092, 0.9871, 0.0915], ["Ge", 0.7491, 0.2529, 0.0919], ["Ge", 0.5011, 0.4977, 0.0925], ["Ge", 0.7515, 0.7521, 0.09], ["Ge", 0.1227, 0.3515, 0.0463], ["Sn", 0.3693, 0.1166, 0.0489], ["Ge", 0.1245, 0.8775, 0.0508], ["Sn", 0.3773, 0.6239, 0.0417], ["Ge", 0.6271, 0.3775, 0.047], ["Sn", 0.8485, 0.1133, 0.0392], ["Ge", 0.6321, 0.8753, 0.0414], ["Sn", 0.8856, 0.6198, 0.0418], ["Ge", 0.0006, 0.2305, 0.9946], ["Ge", 0.2057, 0.0235, 0.0043], ["Ge", 0.0025, 0.7827, 0.9995], ["Ge", 0.281, 0.4407, 0.0073], ["Ge", 0.4931, 0.2553, 0.0061], ["Ge", 0.7723, 0.9447, 0.9822], ["Ge", 0.5275, 0.7337, 0.9958], ["Ge", 0.7282, 0.5139, 0.9988], ["O", 0.4441, 0.4156, 0.8468], ["Tb", 0.7198, 0.6587, 0.9106], ["O", 0.6233, 0.6775, 0.4891], ["Tb", 0.1416, 0.4492, 0.7397], ["O", 0.5266, 0.4535, 0.6171], ["O", 0.4892, 0.975, 0.4938], ["O", 0.2955, 0.1611, 0.9199], ["O", 0.7654, 0.4722, 0.7485], ["Tb", 0.5027, 0.5264, 0.7486], ["O", 0.3333, 0.1181, 0.6754], ["O", 0.8881, 0.7168, 0.8003], ["Tb", 0.336, 0.3477, 0.9068], ["Tb", 0.7879, 0.0441, 0.5489], ["O", 0.7853, 0.485, 0.9501], ["O", 0.9595, 0.4553, 0.4918], ["O", 0.5008, 0.2618, 0.8986], ["O", 0.0934, 0.1778, 0.8495], ["O", 0.0977, 0.1089, 0.9782], ["O", 0.1579, 0.0105, 0.8945], ["O", 0.9368, 0.136, 0.5662], ["P", 0.2579, 0.0267, 0.6535], ["Tb", 0.6967, 0.2914, 0.7284], ["Tb", 0.7645, 0.9472, 0.6851], ["Tb", 0.828, 0.3716, 0.8967], ["O", 0.732, 0.8782, 0.4997], ["O", 0.1805, 0.4755, 0.6664], ["O", 0.7099, 0.1812, 0.7932], ["O", 0.3176, 0.915, 0.6423], ["Tb", 0.9753, 0.283, 0.5298], ["P", 0.0041, 0.8106, 0.9027], ["O", 0.7637, 0.9792, 0.8125], ["O", 0.1412, 0.2911, 0.57], ["P", 0.4456, 0.0603, 0.5301], ["O", 0.1266, 0.6232, 0.4696], ["O", 0.7925, 0.2866, 0.6555], ["O", 0.5781, 0.8089, 0.6687], ["Tb", 0.9812, 0.5923, 0.8484], ["Tb", 0.7465, 0.9494, 0.8864], ["O", 0.541, 0.1558, 0.965], ["O", 0.1997, 0.0902, 0.6168], ["O", 0.57, 0.5429, 0.8913], ["Tb", 0.9903, 0.1015, 0.907], ["O", 0.9499, 0.9181, 0.8824], ["O", 0.8406, 0.1357, 0.856], ["O", 0.9111, 0.9103, 0.577], ["O", 0.1998, 0.6904, 0.6816], ["O", 0.9103, 0.1209, 0.7802], ["O", 0.9881, 0.3706, 0.8503], ["Tb", 0.3245, 0.6249, 0.5458], ["Tb", 0.2299, 0.2813, 0.6424], ["O", 0.0994, 0.3013, 0.7866], ["Tb", 0.9455, 0.4178, 0.6386], ["O", 0.1923, 0.6587, 0.9567], ["O", 0.4571, 0.7225, 0.5796], ["Tb", 0.3615, 0.2483, 0.7383], ["O", 0.5014, 0.8289, 0.8076], ["O", 0.2907, 0.8632, 0.7965], ["O", 0.3732, 0.1616, 0.8017], ["O", 0.2044, 0.4399, 0.9563], ["P", 0.8594, 0.508, 0.7183], ["O", 0.4558, 0.5043, 0.5173], ["O", 0.2779, 0.5521, 0.8981], ["P", 0.0938, 0.3043, 0.8343], ["Tb", 0.5406, 0.3493, 0.5606], ["O", 0.8212, 0.5332, 0.6748], ["O", 0.4992, 0.1791, 0.5261], ["O", 0.6458, 0.1083, 0.4569], ["O", 0.6151, 0.9155, 0.7346], ["O", 0.7036, 0.8787, 0.5834], ["O", 0.3693, 0.6681, 0.7774], ["O", 0.6542, 0.3768, 0.8486], ["O", 0.7157, 0.8439, 0.9457], ["O", 0.9527, 0.4111, 0.7163], ["Tb", 0.2126, 0.8578, 0.7303], ["O", 0.2075, 0.4756, 0.5393], ["P", 0.1755, 0.5521, 0.9299], ["O", 0.3578, 0.9663, 0.8861], ["O", 0.5374, 0.3145, 0.7623], ["O", 0.4024, 0.3496, 0.6712], ["O", 0.1189, 0.5481, 0.8], ["O", 0.166, 0.0275, 0.7626], ["P", 0.7141, 0.1889, 0.6397], ["O", 0.9361, 0.6141, 0.7347], ["O", 0.3461, 0.3386, 0.5767], ["O", 0.1534, 0.9952, 0.6826], ["P", 0.2408, 0.3525, 0.5478], ["O", 0.2637, 0.297, 0.5042], ["O", 0.3118, 0.0683, 0.5247], ["O", 0.8353, 0.8193, 0.6415], ["O", 0.885, 0.8753, 0.0103], ["O", 0.4812, 0.9917, 0.5677], ["O", 0.697, 0.7854, 0.8608], ["O", 0.5757, 0.5569, 0.8124], ["O", 0.4571, 0.763, 0.9495], ["P", 0.811, 0.1043, 0.8099], ["O", 0.9131, 0.7167, 0.9045], ["O", 0.802, 0.2128, 0.5044], ["O", 0.2988, 0.7604, 0.5006], ["P", 0.8238, 0.8217, 0.5945], ["Tb", 0.9961, 0.0814, 0.6274], ["P", 0.1653, 0.6005, 0.6478], ["Tb", 0.6894, 0.7981, 0.7945], ["O", 0.2072, 0.3584, 0.8525], ["O", 0.592, 0.4246, 0.6924], ["O", 0.0957, 0.1343, 0.4867], ["O", 0.6072, 0.0856, 0.8926], ["O", 0.1886, 0.2751, 0.713], ["O", 0.7793, 0.0789, 0.6237], ["O", 0.8167, 0.5376, 0.8687], ["O", 0.3534, 0.7178, 0.8496], ["Tb", 0.0487, 0.1426, 0.731], ["Tb", 0.5393, 0.2286, 0.8254], ["O", 0.0422, 0.8436, 0.9483], ["O", 0.8353, 0.0366, 0.9435], ["O", 0.8954, 0.4102, 0.5732], ["O", 0.2778, 0.9641, 0.9571], ["O", 0.0404, 0.2557, 0.6469], ["Tb", 0.3994, 0.7404, 0.6442], ["Tb", 0.307, 0.7733, 0.9128], ["O", 0.9186, 0.0525, 0.6912], ["O", 0.0448, 0.7908, 0.7507], ["O", 0.8296, 0.8098, 0.7355], ["O", 0.4124, 0.8268, 0.7158], ["O", 0.6303, 0.6244, 0.9797], ["O", 0.043, 0.5996, 0.6314], ["P", 0.9265, 0.7405, 0.7555], ["P", 0.5455, 0.8158, 0.7149], ["Tb", 0.2895, 0.5342, 0.8233], ["O", 0.1088, 0.7651, 0.8787], ["O", 0.9684, 0.2692, 0.9426], ["P", 0.2758, 0.0331, 0.9145], ["O", 0.6533, 0.1462, 0.6804], ["P", 0.4904, 0.4469, 0.6623], ["O", 0.6738, 0.4569, 0.5196], ["P", 0.3853, 0.7729, 0.8072], ["Tb", 0.8375, 0.544, 0.5356], ["Tb", 0.565, 0.8272, 0.5412], ["O", 0.4417, 0.5645, 0.6777], ["P", 0.5677, 0.4783, 0.8507], ["O", 0.6392, 0.2266, 0.6029], ["P", 0.5931, 0.1897, 0.9215], ["O", 0.2566, 0.6232, 0.613], ["O", 0.3917, 0.3524, 0.9794], ["O", 0.3278, 0.4376, 0.7612], ["Tb", 0.239, 0.0443, 0.8223], ["O", 0.7007, 0.2578, 0.9291], ["O", 0.8283, 0.7037, 0.5731], ["O", 0.5854, 0.7058, 0.7389], ["O", 0.0616, 0.5317, 0.9098]]}, "definitions": "The barrier for holes is the channel's valence edge less the insulator's, and that for electrons is the insulator's conduction edge less the channel's. By our own rule, the glass's valence edge passes over one filled level for every 20 anions, which in oxides usually puts it 0.2 to 0.7 eV under the highest, and with nitrogen can put it further. Its conduction edge passes over up to as many empty levels that are spread over fewer than ten atoms.", "notes_on_the_results": {"caveats": ["The channel has next to no gap in this calculation, and any that the real one has would lower the barrier for electrons."]}, "run_times": ["r²SCAN and HSE06 on the channel's crystal in our DFT code (8 atoms): 55 s on 16 vCPUs (Intel Xeon).", "melt, quench and vibrations of the glass with PET-MAD, 6 runs (104 atoms): 1,727 to 1,852 s each on 4 vCPUs (AMD EPYC).", "r²SCAN relaxation of the glass in our DFT code, 6 runs (104 atoms): 229 to 888 s each on 16 vCPUs (AMD EPYC, Intel Xeon).", "levels of the glass in our DFT code, once with HSE06 and twice with dielectric-dependent PBE0, 6 runs (104 atoms): 313 to 579 s each on 16 vCPUs (Intel Xeon).", "melt and quench of the insulator on the channel with PET-MAD, 10 runs (237 atoms): 518 to 1,222 s each on 16 vCPUs (AMD EPYC, Intel Xeon).", "r²SCAN relaxation of the stack in our DFT code, 10 runs (237 atoms): 330 to 985 s each on 16 vCPUs (AMD EPYC, Intel Xeon)."]}